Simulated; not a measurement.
{"formula": "Te", "space_group": "R-3", "property": "relaxed structure and formation energy", "method": {"name": "r²SCAN+rVV10", "program": "dft", "known_error": "On crystals of molecules or chains in our tests, it missed measured formation enthalpies by 0.07 eV per atom and volumes by 3% on average. Its competing phases and elements may have used one too. Put on one zero, their energies agreed within 0.13 meV per atom in nine of ten, but about one magnetic run in fifty ended in another state."}, "notes": ["A learned potential took the relaxation's first steps, and DFT finished it. No distortion of lower symmetry was looked for, except any that an order of spins or orbitals brings, so the crystal may be unstable against one.", "The values with spin–orbit coupling rest on a further run, with no atom moved. All the others leave it out.", "The hull is built from a list of measured and predicted phases of these elements, in the same method. Most of those were relaxed by a learned potential and then loosely by DFT, which in a few left the potential's cell as it was.", "The formation energy is relative to trigonal Te.", "Without spin–orbit coupling, a narrow gap in r²SCAN+rVV10 of a compound of Sb, Te, Hg or Tl can be too wide as well as too narrow."], "caution": "Some of these results are doubtful; see the notes after them.", "values": {"formation_energy_eV_per_atom": 0.024, "energy_above_hull_meV_per_atom": 27, "cohesive_energy_eV_per_atom": 2.48, "band_gap_eV": 0.59, "gap_is_direct": false, "least_direct_gap_eV": 0.7, "density_g_per_cm3": 6.12, "volume_Å3_per_atom": 34.62, "magnetic_order": "none", "formation_energy_with_spin_orbit_eV_per_atom": 0.026, "band_gap_with_spin_orbit_eV": 0.57, "least_direct_gap_with_spin_orbit_eV": 0.64, "dimensions_of_bonding": 0, "is_polar": false, "nearest_neighbours_Å": {"Te–Te": 2.86}, "neighbours": {"Te": "4 Te (2 at 2.86 and 2 at 3.32 Å, the nearest two 97° apart)"}}, "measured": ["Measured on Te (P3221): band gap 0.33 eV.", "Measured on Te (P3121): band gap 0.33 eV.", "Measured on Te (P3121): band gap 0.34 eV (crystalline Te).", "Measured on Te (phase not stated): band gap 0.34 eV (4.2 K).", "Measured on Te (P3121): band gap 0.32 eV (298 K).", "Measured on Te (P3121): cohesive energy 46 kcal/mol (heat of sublimation).", "Measured on Te (P3121): cohesive energy 197 kJ/mol, or 2.04 eV per atom (atomisation energy).", "Measured on Te (P3121): cohesive energy 46 kcal/mol (0 K).", "Measured on Te (rhombic): density 6.24 g/cm³ (293 K).", "Measured on Te (hexagonal-rhombohedral, metallic, P3121): density 6.24 g/cm³.", "Measured on Te (hexagonal-rhombohedral, P3121): density 6.25 g/cm³.", "Measured on Te (amorphous): formation enthalpy 2.7 kcal/mol (298 K, amorphous precipitate).", "Measured on Te (amorphous): formation enthalpy 2.7 kcal/mol, or 0.117 eV/atom (298 K, amorphous precipitate).", "Measured on Te (P3221): volume 33.77 Å³/atom (diffraction).", "Measured on Te (P3121): volume 33.99 Å³/atom (diffraction).", "Measured on Te (P3121): volume 34.00 Å³/atom (diffraction)."], "structure": {"cell": {"a": 12.228, "c": 4.813}, "sites": [["Te", "18f", 0.0377, 0.2191, 0.1476]], "relaxed_in": "r²SCAN+rVV10", "before_relaxation": {"source": "a calculated one from the Alexandria database", "space_group": "R-3", "cell": {"a": 12.146, "c": 5.165}, "sites": [["Te", "18f", 0.0394, 0.2249, 0.1418]]}}, "notes_on_the_results": {"notes": ["With a gap as narrow as this crystal's, r²SCAN+rVV10 can put the wrong valley lowest, as it does in Ge.", "The strongest bonds, judged by their lengths, form separate Te₆ groups, and the shortest contact between those is Te–Te at 3.32 Å.", "The crystal lies 27 meV per atom above another structure of this formula, a measured one (COD 9008580) in space group P3_221, whose strongest bonds, judged by their lengths, form chains. That structure has a formation energy of −0.002 eV per atom and 34.4 Å³ per atom, and is listed with 3 atoms in its primitive cell. On its own mesh of k-points, that structure's gap is 0.7 eV in r²SCAN+rVV10 (a full calculation, which looks between those k-points, may find it up to 1 eV narrower, or closed).", "No moments survive from a start with parallel spins.", "The band gap is indirect, from a point near k = (0.2, −0.17, 0.18) to a point near k = (0, 0, 0.38). At their nearest, the two edges' k-points lie 0.29 Å⁻¹ apart. The least direct gap lies at a point near k = (0.04, 0.01, 0.34). Here k is in the reciprocal axes of the conventional cell."]}, "run_times": {"relaxation_and_ground_state": ["The learned potential PET-MAD, first guess at the structure, which DFT may not use (6 atoms): 13 s on 4 vCPUs (Intel Xeon).", "r²SCAN+rVV10 single point, 2 runs (6 atoms): 5 s (56 k-points) and 8 s (54 k-points, spin-polarised) on 4 vCPUs (AMD EPYC).", "r²SCAN+rVV10 relaxation, 3 runs (6 atoms): from 5 s (112 k-points, 2 steps) to 12 s (200 k-points, 7 steps) on 16 vCPUs (AMD EPYC), summing to 26 s.", "r²SCAN+rVV10 single point with band energies (6 atoms, 112 k-points, bands at 135 k-points): 13 s on 16 vCPUs (Intel Xeon).", "r²SCAN+rVV10 single point with band energies, 4 runs (6 atoms, 112 k-points): from 9 s (bands at 15 k-points) to 20 s (bands at 30 k-points) on 4 vCPUs, summing to 51 s.", "r²SCAN+rVV10+SOC single point with band energies (6 atoms, 56 k-points, bands at 12 k-points): 5 s on 16 vCPUs (AMD EPYC).", "Together these used 17 vCPU-minutes."]}}